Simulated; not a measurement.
{"formula": "Nb2Co3Ir3", "space_group": "Pm", "property": "Bader charges", "method": {"name": "r²SCAN, with Bader's analysis of the density", "program": "our DFT code", "known_error": "In our tests on over 100 crystals, our DFT code's and VASP's mean charges of an element differed by 0.01 e in the median, and by about 0.3 e at most, in perchlorates, where our DFT code's match a calculation with all the electrons."}, "notes": ["Sites are numbered by element in the order of the structure's list, and are given only where an element's atoms differ by 0.05 e or more.", "A Bader charge is not an oxidation state: in a salt it's usually smaller, and in an alloy it also counts how the atoms share the space.", "Our own script averages the atoms' charges, and gives any maximum of the density on a bond between two like atoms of a non-metal or metalloid to those atoms.", "Electrons between the atoms, as in an electride, count as an atom's unless the density has a maximum there.", "The values leave out spin–orbit coupling.", "The remaining notes are on the crystal's structure and ground state.", "r²SCAN puts the magnetic metals Cr, Fe and Co too low in energy beside many of their compounds, so one that has been made can seem unstable, most of all where that element is among its competing phases.", "r²SCAN can give a metal moments that are too large, or that the real one lacks, and can choose the wrong order."], "values": {"mean_charges_e": {"Nb": 1.47, "Co": 0.0, "Ir": -0.97}, "charges_of_unlike_sites_e": {"Ir1": -1.01, "Ir2": -1.02, "Ir3": -0.89}, "mean_basin_volumes_Å3": {"Nb": 11.8, "Co": 11.3, "Ir": 17.4}}, "structure": {"cell": {"a": 5.387, "b": 4.343, "c": 5.401, "beta": 119.8}, "sites": [["Nb", "1a", 0, 0, 0], ["Nb", "1b", 0.3277, 0.5, 0.6626], ["Co", "1a", 0.5021, 0, 0.0049], ["Co", "1a", 0.9903, 0, 0.493], ["Co", "1b", 0.342, 0.5, 0.1708], ["Ir", "1a", 0.4929, 0, 0.4793], ["Ir", "1b", 0.8153, 0.5, 0.1628], ["Ir", "1b", 0.8351, 0.5, 0.6567]], "relaxed_in": "r²SCAN", "starting_structure": "a calculated one from the Open Quantum Materials Database"}, "ground_state": {"method": "r²SCAN", "program": "our DFT code", "energy_above_hull_meV_per_atom": 14, "magnetic_order": "antiferromagnetic"}, "run_times": {"this_property": ["Our DFT code, r²SCAN single point with Bader charges (16 atoms, 392 k-points, spin-polarised): 3.1 min on 16 vCPUs (AMD EPYC)."]}}